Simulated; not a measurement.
{"formula": "Sc2PtZn16", "space_group": "R3m", "property": "plasma frequency and Fermi velocity", "method": {"name": "r²SCAN", "program": "The DFT code and BoltzTraP2 26.3.1", "known_error": "In our tests on 28 metals, its plasma frequencies missed the measured ones by 13% in the median and were mostly too high, most of all in the magnets Fe and FeSn, at 1.7 and 2.6 times the measured."}, "notes": ["BoltzTraP2 interpolated the bands from 1572 irreducible k-points. The sums over the Fermi surface are at 300 K, without spin–orbit coupling. The plasma frequency is Drude's, unscreened. All electrons are taken to have one mean free path λ, which isn't calculated. Correlations that make electrons heavier are left out."], "structure": {"cell": {"a": 8.734, "c": 12.868}, "sites": [["Sc", "3a", 0, 0, 0], ["Sc", "3a", 0, 0, 0.3356], ["Pt", "3a", 0, 0, 0.5642], ["Zn", "3a", 0, 0, 0.7681], ["Zn", "9b", 0.1635, 0.8365, 0.1487], ["Zn", "9b", 0.1667, 0.8333, 0.4981], ["Zn", "9b", 0.1738, 0.8262, 0.8473], ["Zn", "18c", 0.0363, 0.3689, 0.3305]], "relaxed_in": "r²SCAN", "starting_structure": "a calculated one from the Alexandria database"}, "values": {"plasma_frequency_eV": 3.44, "rms_fermi_velocity_1e5_m_per_s": 4.41, "resistivity_times_mean_free_path_1e-16_ohm_m2": 20.3, "lowest_plasma_frequency_eV": 3.22, "highest_plasma_frequency_eV": 3.85, "resistivity_times_mean_free_path_along_best_axis_1e-16_ohm_m2": 16.4, "resistivity_times_mean_free_path_along_worst_axis_1e-16_ohm_m2": 23.0}, "ground_state": {"method": "r²SCAN", "program": "dft", "energy_above_hull_meV_per_atom": 14, "magnetic_order": "none"}, "notes_on_the_results": {"notes": ["The plasma frequency is 3.22 eV in the ab plane and 3.85 along c, with a root mean square of 3.44. On their own k-mesh, these sums have 0.35 states per eV and atom at the Fermi level.", "The resistivity times λ is 23.0 × 10⁻¹⁶ Ω m² in the ab plane and 16.4 along c, with a harmonic mean of 20.3."]}, "run_times": {"this_property": ["r²SCAN single point with band energies, 9 runs (19 atoms, 175 k-points): from 14 s (bands at 98 k-points) to 2.5 min (bands at 1,572 k-points) on 16 vCPUs, summing to 11 min.", "BoltzTraP2, band interpolation and Boltzmann transport, 5 runs (19 atoms): from 2 s (5 bands, 44 irreducible k-points) to 14 s (6 bands, 1,572 irreducible k-points) on 4 vCPUs (AMD EPYC), summing to 26 s.", "Together these used 2.8 vCPU-hours."]}}